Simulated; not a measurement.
{"formula": "V2Zn", "space_group": "Fmmm", "property": "Bader charges", "method": {"name": "r²SCAN, with Bader's analysis of the density", "program": "our DFT code", "known_error": "In our tests on over 100 crystals, our DFT code's and VASP's mean charges of an element differed by 0.01 e in the median, and by about 0.3 e at most, in perchlorates, where our DFT code's match a calculation with all the electrons."}, "notes": ["A Bader charge is not an oxidation state: in a salt it's usually smaller, and in an alloy it also counts how the atoms share the space.", "Our own script averages the atoms' charges, and gives any maximum of the density on a bond between two like atoms of a non-metal or metalloid to those atoms.", "Electrons between the atoms, as in an electride, count as an atom's unless the density has a maximum there."], "values": {"mean_charges_e": {"V": 0.27, "Zn": -0.55}, "mean_basin_volumes_Å3": {"V": 12.5, "Zn": 15.1}}, "structure": {"cell": {"a": 3.181, "b": 3.97, "c": 12.708}, "sites": [["V", "8i", 0, 0, 0.3301], ["Zn", "4a", 0, 0, 0]], "relaxed_in": "r²SCAN", "starting_structure": "a calculated one from the Alexandria database"}, "ground_state": {"method": "r²SCAN", "program": "our DFT code", "energy_above_hull_meV_per_atom": 0, "magnetic_order": "none"}, "run_times": {"this_property": ["Our DFT code, r²SCAN single point with Bader charges (3 atoms, 5,292 k-points): 27 s on 4 vCPUs (AMD EPYC)."]}}